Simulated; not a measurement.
{"formula": "Ni2Mn3O8", "space_group": "C2/m", "property": "refractive index and optical absorption", "method": {"name": "r²SCAN+U by independent particles, moved to HSE06's gap, without excitons, local fields, phonons or spin–orbit coupling", "program": "dft", "known_error": "We have no test on magnets, and in our tests on 54 other crystals with direct gaps over 1.2 eV, it missed the refractive index measured below the gap by 3% on average."}, "notes": ["In a magnet one shift for all transitions is crude, and those within an ion's own shell, which colour many such crystals, are missing.", "The onsets share the error of HSE06's gap. In our tests on 44 magnetic insulators of 3d metals, HSE06 missed the measured gap, mostly an edge of absorption, by 0.7 eV on average, and was usually too wide.", "Coordinates of k are in the reciprocal axes of the conventional cell.", "The remaining notes are on the crystal's structure and ground state.", "In our tests on oxides, the gap in r²SCAN with a U missed measured ones by 0.5 eV on average, and was about as often too wide as too narrow.", "r²SCAN+U can choose the wrong magnetic order, or give one to a crystal that really has none."], "values": {"refractive_index_at_long_wavelengths": 2.46, "electronic_permittivity": 6.05, "refractive_index_at_589_nm": 2.62, "refractive_index_at_589_nm_by_polarisation": {"at 6° from a": 2.51, "nearly perpendicular to the ab plane": 2.66, "along b": 2.68}, "birefringence_at_long_wavelengths": 0.152, "birefringence_at_589_nm": 0.177, "abbe_number": 11, "onset_of_direct_absorption_at_1_per_μm_eV": 3.11, "onset_above_band_gap_eV": 0.26, "onset_of_direct_absorption_at_10_per_μm_eV": 3.36, "direct_absorption_at_589_nm_per_μm": 0, "efficiency_of_an_ideal_solar_cell_0.5_μm_thick_by_direct_absorption_percent": 3.1}, "structure": {"cell": {"a": 9.403, "b": 5.69, "c": 4.875, "beta": 96.67}, "sites": [["Ni", "4i", 0.29, 0, 0.9431], ["Mn", "2a", 0, 0, 0], ["Mn", "4h", 0, 0.2563, 0.5], ["O", "4i", 0.1034, 0, 0.3501], ["O", "4i", 0.3916, 0, 0.617], ["O", "8j", 0.117, 0.2289, 0.8498]], "relaxed_in": "r²SCAN+U (U = 2.4 eV on Ni and 1.7 eV on Mn)", "starting_structure": "a calculated one, made by putting other elements into a structure from the Materials Project or the Crystallography Open Database and relaxing it with the learned potential PET-OMat"}, "ground_state": {"method": "r²SCAN+U", "program": "dft", "energy_above_hull_meV_per_atom": 29, "magnetic_order": "ferrimagnetic"}, "notes_on_the_results": {"notes": ["Every transition is moved up by 1.04 eV, which makes the least direct gap 3.07 eV, as in HSE06. The band gap in HSE06 is 2.85 eV, and without a phonon or the flip of a spin nothing is absorbed between the two.", "The transition across r²SCAN+U's least direct gap, at a point near k = (0.29, 0.34, 0.19), is weak: its Kane energy 2|p|²/m is 0.03 eV, as a mean over polarisations. The first transition at that point whose mean Kane energy is 1 eV or more lies 2.25 eV higher.", "Some polarisation reaches 1 per μm at 3.08 eV, and at 3.24 eV all of them do, a spread of 0.16 eV. The first polarisation lies at 39° from c and the last at 27° from a, 85° apart.", "Up to 10 eV, the mean ε₂, smoothed, has a peak of 9.2 at 5.2 eV.", "Sunlight (AM1.5G) offers 2.7 mA/cm² above the band gap of 2.85 eV, of which a film 500 nm thick on a mirror, with no reflection at its front, absorbs 1.3 by direct transitions. With only the radiative loss of a perfect absorber with that gap, a film's efficiency would be 3.1%."]}, "run_times": {"this_property": ["HSE06 single point with band energies (13 atoms, 50 k-points, bands at 9 k-points, spin-polarised): 43 s on 16 vCPUs (AMD EPYC).", "r²SCAN+U single point with independent-particle optics, 2 runs (13 atoms, 288 k-points, spin-polarised): 44 s (1 k-point for the optics, 43 empty bands) and 6.5 min (58 empty bands) on 16 vCPUs (AMD EPYC).", "Together these used 2.1 vCPU-hours."]}}